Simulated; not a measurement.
{"formula": "Mn3FeS6", "space_group": "R-3", "property": "magnetic moments under pressure", "method": {"name": "r²SCAN, from cells of slightly less and more volume with the shape and atoms relaxed, at 0 K", "program": "dft", "known_error": "In our tests of r²SCAN on three strongly magnetic metals, the net moment's fall with pressure was within 12% of the measured one in two of them, but three times too small in YFe₂, and in 29 crystals whose d ln m/d ln V was 1 or more, another meta-GGA found no magnetic order in half, and typically differed by a factor of two in the rest."}, "notes": ["The remaining notes are on the crystal's structure and ground state.", "Without a U, r²SCAN can turn an insulating sulfide or selenide with moments into a metal, as r²SCAN did GaV₄S₈ in our tests, though most such metals had no gap in HSE06 either.", "r²SCAN can give a metal moments that are too large, or that the real one lacks, and can choose the wrong order."], "structure": {"cell": {"a": 6.015, "c": 16.932}, "sites": [["Mn", "3a", 0, 0, 0], ["Mn", "6c", 0, 0, 0.3254], ["Fe", "3b", 0, 0, 0.5], ["S", "18f", 0.0143, 0.3461, 0.2535]], "relaxed_in": "r²SCAN", "starting_structure": "a calculated one from the Open Quantum Materials Database"}, "values": {"log_moment_slope_with_log_volume": 0.53, "hydrostatic_bulk_modulus_GPa": 55.3}, "ground_state": {"method": "r²SCAN", "program": "dft", "energy_above_hull_meV_per_atom": 53, "magnetic_order": "ferrimagnetic"}, "notes_on_the_results": {"notes": ["With 2% less and more volume (steps of 0.02 in ln V), and the shape and atoms relaxed, in the same magnetic order, the pressure changes by +1.14 and −1.07 GPa, which is a bulk modulus of 55.3 GPa. Each 1% of volume changes a by 0.30% and c by 0.40%.", "The integral of the spin density's size, which is 1.62 μB per atom, changes by −1.07% when squeezed and by +1.03% when stretched, so d ln m/d ln V is 0.53. The net moment doesn't change."]}, "run_times": {"this_property": ["r²SCAN relaxation in a fixed cell, 5 runs (10 atoms, 448 k-points, spin-polarised): from 16 s (2 steps) to 27 s (4 steps) on 16 vCPUs (AMD EPYC), summing to 1.8 min."]}}